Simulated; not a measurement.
{"formula": "Sr2La2MgTi3O12", "space_group": "P1", "property": "band gap under pressure", "method": {"name": "r²SCAN, from cells of slightly less and more volume with the shape and atoms relaxed, at 0 K", "program": "dft", "known_error": "In our tests of r²SCAN on nine mostly stiff crystals without moments, the gap's dE/d ln V was on average 1.0 eV from the measured one and its dE/dP 7 meV per GPa, though a soft crystal's error per GPa can be many times that."}, "notes": ["The remaining notes are on the crystal's structure and ground state.", "The gap in r²SCAN is typically 20 to 30% too narrow, by our tests."], "caution": "Some of these results are doubtful; see the notes after them.", "structure": {"cell": {"a": 5.549, "b": 5.56, "c": 7.825, "alpha": 89.96, "beta": 89.98, "gamma": 90}, "sites": [["Sr", "1a", 0, 0, 0], ["Sr", "1a", 0.4732, 0.4988, 0.4889], ["La", "1a", 0.5013, 0.4953, 0.007], ["La", "1a", 0.9615, 0.988, 0.4812], ["Mg", "1a", 0.4858, 0.9971, 0.2435], ["Ti", "1a", 0.4775, 0.9972, 0.7426], ["Ti", "1a", 0.9812, 0.4954, 0.7452], ["Ti", "1a", 0.9892, 0.4964, 0.2441], ["O", "1a", 0.2049, 0.7661, 0.2789], ["O", "1a", 0.217, 0.7706, 0.7076], ["O", "1a", 0.2588, 0.2819, 0.2138], ["O", "1a", 0.2625, 0.2714, 0.7755], ["O", "1a", 0.4832, 0.9278, 0.9831], ["O", "1a", 0.5094, 0.0486, 0.5049], ["O", "1a", 0.7313, 0.7333, 0.7146], ["O", "1a", 0.7273, 0.7217, 0.2697], ["O", "1a", 0.7557, 0.2409, 0.7787], ["O", "1a", 0.7638, 0.2391, 0.2147], ["O", "1a", 0.9906, 0.5508, 0.9903], ["O", "1a", 0.9925, 0.4306, 0.4983]], "relaxed_in": "r²SCAN", "starting_structure": "a calculated one from the Materials Project"}, "values": {"gap_slope_with_pressure_meV_per_GPa": null, "gap_slope_with_log_volume_eV": null, "least_direct_gap_slope_with_log_volume_eV": null, "hydrostatic_bulk_modulus_GPa": 157}, "ground_state": {"method": "r²SCAN", "program": "dft", "energy_above_hull_meV_per_atom": 16, "band_gap_eV": 2.54, "magnetic_order": "none"}, "notes_on_the_results": {"notes": ["With 2% less and more volume (steps of 0.02 in ln V), and the shape and atoms relaxed, the pressure changes by +3.38 and −2.91 GPa, which is a bulk modulus of 157 GPa. Each 1% of volume changes a by 0.40%, b by 0.28% and c by 0.32%, and the angles too.", "The r²SCAN gap changes by −77 meV when squeezed and by +142 meV when stretched. Those make no single slope. The squeezed side alone gives a dE/d ln V of 3.84 eV and the stretched side 7.12, and neither counts as a result.", "The least direct gap is given no slope, since the cell folds the bands of a smaller one."]}, "run_times": {"this_property": ["r²SCAN relaxation in a fixed cell, 11 runs (20 atoms, 150 k-points): from 65 s (4 steps) to 2.3 min (6 steps) on 16 vCPUs (Intel Xeon), summing to 17 min.", "r²SCAN single point with band energies, 3 runs (20 atoms, 36 k-points): from 19 s to 22 s (both of those: bands at 62 k-points) on 16 vCPUs (Intel Xeon), summing to 61 s.", "Together these used 4.7 vCPU-hours."]}}